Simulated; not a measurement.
{"property": "adsorption energy", "adsorbate": "EtSH", "adsorbate_name": "ethanethiol", "adsorbate_formula": "C2H6S", "surface": "bare rutile GeO₂(110)", "series": ["Adsorption of EtSH on the bare (110) faces of rutile oxides, changing the metal"], "definition": "The energy of the slab with one adsorbate, less those of the relaxed clean slab and the free adsorbate, so that a negative one means binding. It has no zero-point, thermal or spin–orbit term.", "method": "Plane-wave PAW DFT, with a dipole correction and Gaussian smearing of 0.01 eV, extrapolated to none. r²SCAN+rVV10 relaxed the slabs at a cutoff of 570 eV with the Γ point. rev-vdW-DF2, RPBE-D3, HSE06-D3 and ωB97M-V are self-consistent single points on those structures, at 510 eV (570 for ωB97M-V). D3 is the dftd3 library's, with zero damping for RPBE and Becke–Johnson damping for HSE06. The free adsorbate is in a box, at Γ, relaxed from a conformer that the learned potential OrbMol chose. The DFT code's cutoffs are the middle of a smooth edge, and its single points have its search for lower electronic states. The slab's runs have no spin, and that with the adsorbate was tested for a magnetic state.", "slab": "The slab was cut from the bulk crystal, with 4 trilayers, of which the lowest 2 are held. Its back is bare and relaxed. Its cell has 96 O and 48 Ge, and one adsorbate on one side, which is 0.93 per nm².", "search": "The learned potential PET-MAD with D3 proposed poses from 80 starts and 48 further moves. DFT took a few steps in 8 trials, and went on to relax 4. The search was for the whole molecule, and didn't look for its reactions, whose products may lie much lower. Starts were put in contact, so a barrier may lie between the gas and a structure here.", "known_errors": "Against 25 measured energies of small molecules on bare MgO, TiO₂ and ZnO, r²SCAN+rVV10 passed our check. It missed them by 0.12 eV on average (20% of their mean), always binding too strongly, and changes between like cases by 0.08 eV (23%). The other methods' errors in the energies were 9% in rev-vdW-DF2, 17% in RPBE-D3, 24% in HSE06-D3 and 19% in ωB97M-V. None of those adsorbates had S, so this case counts as unchecked. In 76 adsorptions of molecules on silicon and, less often, its oxide and nitride, mostly weak ones, the mean differences from our values corrected to CCSD(T) were 8% (0.05 eV) for r²SCAN+rVV10, 10% for rev-vdW-DF2, 12% for ωB97M-V, 15% for RPBE-D3 and 17% for HSE06-D3. In 70 random cases, two searches that were at least as thorough as this one differed by over 0.05 eV in five (by up to 1.2 eV, or about 50%), and in a sixth only one of them found a minimum with the molecule whole. So a lower structure is missed in a few per cent or more. In 25 cases, 1.3 to 2 times the area moved the energy by 0.02 eV on average (1%), and 0.19 at most. In 27 cases on nine crystalline faces, a slab half as thick again moved it by 0.01 eV on average (1%) and 0.08 at most, but on rutile TiO₂(110) the thickness moved it by up to 0.3 eV (12%).", "notes": ["Binding on this face changes with the number of layers. On the bare slab, split water is bound about 0.1 eV (7%) more weakly than with five or six."], "adsorption_energy_eV": {"r²SCAN+rVV10": -1.61, "rev-vdW-DF2": -1.4, "RPBE-D3": -1.28, "HSE06-D3": -1.63, "ωB97M-V": -1.58}, "agreement": "The 5 functionals agree on the sign. They span 0.35 eV, or 22% of r²SCAN+rVV10's value.", "log10_of_the_desorption_rate_per_s": {"about": "Only an estimate, which takes the binding energy for the barrier. Its prefactor of 1e16 per second is assumed, and could be off by two or three powers of ten. Each 0.1 eV of error in the energy is about another, and r²SCAN+rVV10 mostly binds too strongly, so the true rate is probably higher, and may lie outside the range. A reaction may come first.", "150 °C": {"r²SCAN+rVV10": -3, "range_over_the_functionals": [-3, 1]}, "300 °C": {"r²SCAN+rVV10": 2, "range_over_the_functionals": [2, 5]}}, "in_r²SCAN+rVV10": {"geometry": {"about": "A bond here is a distance within 0.4 Å of the sum of two covalent radii, or 0.3 Å with H.", "binding": "Its S is bonded to 1 Ge of the surface. It donates 1 hydrogen bond.", "bonds_to_the_surface": {"adsorbate S (which had bonds to 1 C and 1 H) to surface Ge (which had bonds to 5 O)": {"ang": [2.45], "bond_index_ICOBI": [0.54]}}, "hydrogen_bonds_ang": [{"adsorbate S–H···O": 1.99}], "height_of_its_lowest_S_over_the_outermost_O_ang": 1.15, "its_most_changed_bonds_free_and_adsorbed_ang": {"S–H": [[1.343, 1.367]]}, "angles_free_and_adsorbed_deg": {"at its bonded S": [[96.6], [101.1]]}, "largest_move_in_the_slab_but_for_H_ang": {"Ge": 0.17}, "shortest_distance_to_its_periodic_images_ang": 7.05}, "parts_of_the_energy_eV": {"straining_the_slab": 0.49, "straining_the_adsorbate": 0.14, "joining_the_two_in_those_shapes": -2.24}, "rVV10's_term_within_the_whole_eV": -0.41, "bader_charges_e": {"net_on_the_adsorbate's_atoms": 0.27, "at_its_closest_bonds_before_and_after": {"adsorbate S (which had bonds to 1 C and 1 H)": [0.0, -0.06], "surface Ge (which had bonds to 5 O)": [2.53, 2.44]}}, "dipole_of_the_free_adsorbate_debye": 1.72, "shift_of_the_vacuum_level_on_adsorption_eV": -1.26, "structure": {"about": "In Å, from the slab's nearest atom, with z along the outward normal.", "cell_ang": [[10.619, 0.0, 0.0], [3.333, 10.083, 0.0], [0.0, 0.0, 33.0]], "adsorbate": ["C -3.89 0.98 1.69", "C -3.10 2.22 2.07", "S -1.55 2.54 1.15", "H -4.54 0.70 2.52", "H -4.57 1.21 0.87", "H -3.26 0.12 1.45", "H -3.68 3.13 1.93", "H -2.77 2.18 3.11", "H -1.00 1.29 1.14"], "nearest_atoms_of_the_slab": ["O 0.00 0.00 0.00", "Ge -4.12 0.79 -1.48", "Ge -1.80 2.49 -1.28", "O -5.97 0.89 -1.18", "O -2.29 -1.71 0.01", "O -3.68 2.56 -1.22", "O -5.93 3.31 0.01", "O -3.57 4.95 0.00", "O -2.30 0.67 -1.22", "O 0.10 2.41 -1.20", "O -4.62 -0.98 -1.15", "O -1.27 4.31 -1.25", "Ge -1.15 -0.88 -1.10", "Ge 1.20 0.82 -1.09", "Ge -4.77 4.15 -1.09", "Ge -7.10 2.48 -1.07", "O 2.36 1.64 0.01", "Ge -6.45 -0.89 -1.47", "Ge -3.46 -2.56 -1.06", "Ge 0.55 4.17 -1.48"]}}, "orbital_levels_from_the_vacuum_eV": {"about": "A thin slab's edges differ from a thick crystal's, and may be those of either face. An empty level within 1.2 eV of the vacuum is left out.", "r²SCAN+rVV10": {"clean_slab_over_the_whole_zone": {"highest_filled": -8.26, "lowest_empty": -5.97}, "free_adsorbate": {"highest_filled": -5.78}, "with_the_adsorbate_on_the_mesh": {"highest_filled": -7.03, "lowest_empty": -4.67, "shares_of_those_on_the_adsorbate": [0.0, 0.01]}}, "HSE06": {"clean_slab_over_the_whole_zone": {"highest_filled": -9.12, "lowest_empty": -5.63}, "free_adsorbate": {"highest_filled": -6.4}, "with_the_adsorbate_on_the_mesh": {"highest_filled": -7.91, "lowest_empty": -4.33, "shares_of_those_on_the_adsorbate": [0.0, 0.01]}}}, "runs_below": "They are those on the slab with its adsorbate, and any that ran out of memory. The references' had like inputs, and are left out with their warnings. The first steps were stopped after six on purpose, which the DFT code can call a failure.", "run_times": ["search for poses with the learned potential PET-MAD-S 1.6.0 and D3 (153 atoms): 1,454 s on 16 vCPUs (AMD EPYC).", "r²SCAN+rVV10 first steps from several poses in the DFT code, 2 runs (153 atoms): 771 to 805 s each on 8 vCPUs (Intel Xeon).", "r²SCAN+rVV10 relaxation, 4 runs (153 atoms): 117 to 282 s each on 8 vCPUs (AMD EPYC, Intel Xeon).", "r²SCAN+rVV10 single point, 2 runs (153 atoms): 134 to 398 s each on 8 vCPUs (AMD EPYC, Intel Xeon).", "rev-vdW-DF2 and RPBE single points (153 atoms): 128 s on 8 vCPUs (Intel Xeon).", "HSE06 single point (153 atoms): 855 s on 8 vCPUs (Intel Xeon).", "run in the DFT code that needed more memory: 1,297 s on 8 vCPUs (Intel Xeon).", "ωB97M-V single point (153 atoms): 768 s on 16 vCPUs (AMD EPYC)."]}